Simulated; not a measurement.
{"formula": "Ga(PHS3)(SH)", "space_group": "P1", "property": "effective masses", "method": {"name": "r²SCAN+rVV10 without spin–orbit coupling or phonons, as the bare bands' conductivity masses, averaged over each edge's carriers at 300 K", "program": "The DFT code and BoltzTraP2 26.3.1", "known_error": "In our tests against HSE06 with spin–orbit coupling, r²SCAN's mean masses were 8% off for the electrons of 12 semiconductors and 13% off for the holes of nine, which were mostly too light."}, "notes": ["A carrier's mass is the harmonic mean over directions.", "The distance to the next band is the least at one k-point, among the states within 0.1 eV of the edge.", "Coordinates of k are in the reciprocal axes of the conventional cell.", "The remaining notes are on the crystal's structure and ground state.", "The gap in r²SCAN+rVV10 is typically 20 to 30% too narrow, by our tests."], "structure": {"cell": {"a": 4.793, "b": 5.971, "c": 6.424, "alpha": 88.05, "beta": 106.51, "gamma": 111.41}, "sites": [["Ga", "1a", 0, 0, 0], ["P", "1a", 0.8083, 0.3851, 0.2264], ["H", "1a", 0.1612, 1.0495, 0.6375], ["H", "1a", 0.7099, 0.7663, 0.3398], ["S", "1a", 0.4218, 0.1264, 0.3042], ["S", "1a", 0.6227, 0.6768, 0.1274], ["S", "1a", 0.7829, 0.2839, 0.9102], ["S", "1a", 1.0107, 0.8311, 0.6993]], "relaxed_in": "r²SCAN+rVV10", "starting_structure": "a calculated one from the Alexandria database"}, "values": {"electron_mass_mₑ": 2.5, "electron_masses_by_direction_mₑ": {"at 7° from [1−10]": 1.7, "at 16° from [11−1]": 2.3, "at 22° from [101]": 6.1}, "electron_mass_within_layers_mₑ": 2.1, "electron_density_of_states_mass_mₑ": 5.2, "effective_density_of_conduction_states_at_300_K_per_cm3": 3e+20, "conduction_bottom_at": "near k = (0.07, −0.55, 0.41)", "distance_to_the_next_conduction_band_eV": 0.31, "hole_mass_mₑ": 2.8, "hole_masses_by_direction_mₑ": {"at 24° from [111]": 1.5, "at 12° from [1−10]": 3.6, "at 10° from [11−1]": 6.5}, "hole_mass_within_layers_mₑ": 3.3, "hole_density_of_states_mass_mₑ": 5.1, "effective_density_of_valence_states_at_300_K_per_cm3": 2.9e+20, "valence_top_at": "near k = (−0.13, 0.21, 0.12)", "distance_to_the_next_valence_band_eV": 0.54}, "ground_state": {"method": "r²SCAN+rVV10", "program": "dft", "energy_above_hull_meV_per_atom": 87, "magnetic_order": "none"}, "run_times": {"this_property": ["r²SCAN+rVV10 single point with band energies, 5 runs (8 atoms, 60 k-points): from 9 s (bands at 281 k-points) to 17 s (bands at 269 k-points) on 16 vCPUs (Intel Xeon), summing to 63 s.", "r²SCAN+rVV10 single point with band energies (8 atoms, 60 k-points, bands at 2 k-points): 12 s on 4 vCPUs (Intel Xeon).", "BoltzTraP2, band interpolation and Boltzmann transport (8 atoms, 3 bands, 691 irreducible k-points): 11 s on 4 vCPUs (AMD EPYC).", "Together these used 18 vCPU-minutes."]}}